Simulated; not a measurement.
{"formula": "Cu2ZnSiS4", "space_group": "I-42m", "property": "self-trapping of a carrier as a small polaron", "of": {"carrier": "electron"}, "method": {"name": "r²SCAN supercell at one k-point, searched from several distortions in PBEsol, with the carrier's self-interaction avoided by taking its energy from an orbital of the distorted, neutral cell and its forces from a run with a twentieth of it, and corrected for the cell's size", "program": "VASP 6.6.1, with our DFT code for the permittivities, and pydefect 0.10.1 for the correction", "known_error": "In 34 cases in oxides and halides, of which only three were free holes, it agreed with measurement on whether a carrier traps itself."}, "notes": ["A starting distortion around a single atom was calculated for Zn, Si and Cu, and for no other element.", "The remaining notes are on the crystal's structure and ground state.", "r²SCAN puts Cu's and Ag's filled d levels too high, so such a compound's gap is typically 0.6 to 1.1 eV too narrow, and can close."], "caution": "Some of these results are doubtful; see the notes after them.", "values": {"trapping_energy_eV": 0.0}, "structure": {"cell": {"a": 5.225, "c": 10.486}, "sites": [["Cu", "4d", 0, 0.5, 0.25], ["Zn", "2a", 0, 0, 0], ["Si", "2b", 0, 0, 0.5], ["S", "8i", 0.2333, 0.2333, 0.3772]], "relaxed_in": "r²SCAN", "starting_structure": "a calculated one from the Alexandria database"}, "ground_state": {"method": "r²SCAN", "program": "our DFT code", "energy_above_hull_meV_per_atom": 0, "magnetic_order": "none"}, "notes_on_the_results": {"notes": ["The supercell has 48 atoms, and its images lie 9.8 Å apart. In that cell, at one mean-value k-point, away from Γ, VASP relaxed three starting distortions with PBEsol, and then with r²SCAN the lowest that stayed localised and the likeliest that didn't. In r²SCAN, at that k-point, the undistorted cell's lowest empty orbital is 37% on S, 28% on Zn, 23% on Si and 12% on Cu, counting only what lies within spheres about the atoms, which would miss much of it if it is s-like.", "No self-trapped electron was found. Held on and around one Si (one with 4 S neighbours), it costs 0.55 eV more than a free electron at the conduction-band bottom, and is on the verge of spreading out. So the trapping energy is given as 0. A large polaron, wider than the cell, isn't ruled out.", "Another form of this crystal is 4 meV per atom lower, so this one may be unstable to a distortion that this supercell can't hold."]}, "run_times": {"this_property": ["Our DFT code, r²SCAN single point (8 atoms, 75 k-points): 6 s on 4 vCPUs (AMD EPYC).", "Our DFT code, r²SCAN DFPT Γ-point phonons, permittivity and Born charges with their ground state (8 atoms, 5×5×5 k-mesh, further k-points of its own for the field's response): 24 s on 16 vCPUs (AMD EPYC).", "pydefect, finite-size charge corrections, 3 runs: 2 to 4 s each on 4 vCPUs, summing to 9 s."]}}